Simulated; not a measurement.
{"formula": "BaAgBi2", "space_group": "P4/nmm", "property": "orbital make-up of the electronic states", "method": {"name": "r²SCAN+rVV10, with Löwdin's projections of the states", "program": "our DFT code", "known_error": "In our tests on 61 crystals, our DFT code and VASP agreed within 0.05 eV on a centre and 1 point on a share nine times in ten, but another choice of orbitals often changes a share by 10 to 60% of itself, and typically moves a centre by 0.1 eV, or by 0.3 for an early metal's d and 0.7 for a metal's p."}, "notes": ["Our DFT code projects the states on free atoms' orbitals, made orthogonal by Löwdin's method, and our own script averages over energy, so counts and shares are approximate.", "A shell's centre is the mean energy of the middle 80% of its filled states, over all its element's atoms, and its marks are the means around their 10% and 90% points. Its count includes its share of the bonds, so a formally empty shell has one too.", "Energies are from the Fermi level, and states are counted down to −12 eV, or −17 for Ba 5p, Bi 6s and Bi 6p. A shell may have gaps between its marks, so its centre is a mean and needn't be a level. Weight in a distant band can pull a mark far out, and the centre too.", "Densities of states are of both spins, and are converged to about 5%, except beside narrow peaks and in dips. Those at the Fermi level are averaged over about 0.1 eV, so beside a steep edge they take in its tail.", "The rest of the states lies in shells that aren't named, such as most elements' outer s, or in no orbital, as between the atoms. Most metals' empty p shells aren't projected on, so their neighbours' counts and shares take in part of that weight.", "The empty d shell of Ba is projected on for the shares, and not for the counts.", "The d shell of Ba is wide enough to take in part of the neighbours' states, so its weight at the Fermi level can be too high.", "These states are calculated without spin–orbit coupling, which would split Ba 5p and Bi 6p."], "structure": {"origin_choice": 2, "cell": {"a": 4.754, "c": 11.332}, "sites": [["Ba", "2c", 0.25, 0.25, 0.2472], ["Ag", "2a", 0.75, 0.25, 0], ["Bi", "2b", 0.75, 0.25, 0.5], ["Bi", "2c", 0.25, 0.25, 0.8552]], "relaxed_in": "r²SCAN+rVV10", "starting_structure": "a calculated one from the Alexandria database"}, "values": {"filled_shells": {"Ba 5p": {"electrons_per_atom": 6.0, "centre_eV": -13.37, "lower_mark_eV": -13.6, "upper_mark_eV": -12.7}, "Ag 4d": {"electrons_per_atom": 9.8, "centre_eV": -4.65, "lower_mark_eV": -5.1, "upper_mark_eV": -3.8}, "Bi 6s": {"electrons_per_atom": 1.9, "centre_eV": -10.47, "lower_mark_eV": -11.5, "upper_mark_eV": -7.4}, "Bi 6p": {"electrons_per_atom": 3.9, "centre_eV": -1.77, "lower_mark_eV": -4.7, "upper_mark_eV": -0.3}}, "states_at_the_fermi_level_per_eV_per_atom": 0.6, "mean_states_per_eV_per_atom_in_ranges_from_the_fermi_level": {"−1.5 to 0 eV": 0.78, "−0.3 to 0 eV": 0.71, "0 to 0.3 eV": 0.47, "0 to 1.5 eV": 0.27}, "shares_at_the_fermi_level_percent": {"Bi 6p": 69, "Ba 5d": 21, "Ag 4d": 6, "Bi 6s": 1, "the rest": 4}, "states_at_the_fermi_level_per_eV_per_atom_of_its_element": {"Ba 5d": 0.49, "Ag 4d": 0.13, "Bi 6s": 0.017, "Bi 6p": 0.82}}, "ground_state": {"method": "r²SCAN+rVV10", "program": "our DFT code", "energy_above_hull_meV_per_atom": 80, "magnetic_order": "none"}, "notes_on_the_results": {"notes": ["Within 1.5 eV of the Fermi level the density of states, per eV and atom and averaged over about 0.1 eV, is highest (0.96) at −0.75 eV. It stays above half of that from −2.03 to +0.13 eV, which reaches beyond those 1.5 eV. Within 1.5 eV of the Fermi level it is lowest (0.11) at +1.10 eV."]}, "run_times": {"this_property": ["Our DFT code, r²SCAN+rVV10 single point with density of states, 2 runs (8 atoms, 256 k-points, 1,176-point k-mesh for the density of states): 22 to 23 s each on 16 vCPUs (AMD EPYC).", "Of these, the runs added for the analysis of the shells (methods run: r²SCAN+rVV10) used 6.1 vCPU-minutes.", "Of these, the runs added for the analysis of the Fermi level (methods run: r²SCAN+rVV10) used 5.9 vCPU-minutes.", "A calculation may also rest on runs that weren't added for it."]}}